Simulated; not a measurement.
{"formula": "AgIn4Sn", "space_group": "Fddd", "property": "Bader charges", "method": {"name": "r²SCAN, with Bader's analysis of the density", "program": "our DFT code", "known_error": "In our tests on over 100 crystals, our DFT code's and VASP's mean charges of an element differed by 0.01 e in the median, and by about 0.3 e at most, in perchlorates, where our DFT code's match a calculation with all the electrons."}, "notes": ["A Bader charge is not an oxidation state: in a salt it's usually smaller, and in an alloy it also counts how the atoms share the space.", "Our own script averages the atoms' charges, and gives any maximum of the density on a bond between two like atoms of a non-metal or metalloid to those atoms.", "Electrons between the atoms, as in an electride, count as an atom's unless the density has a maximum there.", "The values leave out spin–orbit coupling.", "The remaining notes are on the crystal's structure and ground state.", "The crystal's relaxation began in space group C2/c with 12 atoms in the primitive cell, and ended within 0.03 Å of the higher symmetry of space group Fddd.", "r²SCAN puts grey tin, the reference for Sn, about 0.1 eV per atom too far below white tin, the metal (against the real difference in Mehl et al., arXiv:2010.07168). So a metal's formation energy can be about 0.1 eV too high for each Sn atom, as our fit to measured intermetallics also finds, with a wide scatter. That changes its energy above the hull only where elemental Sn is a competing phase."], "structure": {"origin_choice": 2, "cell": {"a": 6.177, "b": 11.186, "c": 17.343}, "sites": [["Ag", "8a", 0.125, 0.125, 0.125], ["In", "32h", 0.1247, 0.3633, 0.0349], ["Sn", "8b", 0.125, 0.125, 0.625]], "relaxed_in": "r²SCAN", "starting_structure": "a calculated one from the Alexandria database"}, "values": {"mean_charges_e": {"Ag": -0.27, "In": 0.1, "Sn": -0.11}, "mean_basin_volumes_Å3": {"Ag": 22.5, "In": 24.8, "Sn": 27.9}}, "ground_state": {"method": "r²SCAN", "program": "our DFT code", "energy_above_hull_meV_per_atom": 92, "magnetic_order": "none"}, "run_times": {"this_property": ["Our DFT code, r²SCAN single point with Bader charges (12 atoms, 324 k-points): 20 s on 16 vCPUs (AMD EPYC)."]}}